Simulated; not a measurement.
{"formula": "RbCo2PdBr8", "space_group": "P-1", "property": "orbital make-up of the electronic states", "method": {"name": "r²SCAN+U+rVV10 (U = 2.3 eV on Co), with Löwdin's projections of the states", "program": "our DFT code", "known_error": "In our tests on eleven compounds of Cr to Ni, VASP's U, which acts on other orbitals than our DFT code's, gave the d states 1 to 9 points more of the valence edge, in one made the lowest empty state another band's, and moved the d states' centre up by up to 0.4 eV and the anion's p down by up to 0.6 in the five where those were compared, while another choice of orbitals often changes a share by 10 to 60% of itself."}, "notes": ["Our DFT code projects the states on free atoms' orbitals, made orthogonal by Löwdin's method, and our own script averages over energy, so counts and shares are approximate.", "A shell's centre is the mean energy of the middle 80% of its filled states, over all its element's atoms, and its marks are the means around their 10% and 90% points. Its count includes its share of the bonds, so a formally empty shell has one too.", "Energies are from the valence-band top, and states are counted down to −12 eV, or −17 for Rb 4p and Br 4p. A shell may have gaps between its marks, so its centre is a mean and needn't be a level. Weight in a distant band can pull a mark far out, and the centre too.", "The U lowers the filled states of the shell that it acts on and raises the empty ones, so these figures depend on its size.", "The shares of the highest filled and the lowest empty state are means over any states that are degenerate with them. Those within 0.3 eV can differ, since a flatter band nearby can outweigh that state.", "The rest of the states lies in shells that aren't named, such as most elements' outer s, or in no orbital, as between the atoms. Most metals' empty p shells aren't projected on, so their neighbours' counts and shares take in part of that weight.", "These states are calculated without spin–orbit coupling, which would split Br 4p and Rb 4p.", "The remaining notes are on the crystal's structure and ground state.", "r²SCAN+U+rVV10 can choose the wrong magnetic order, or give one to a crystal that really has none."], "caution": "The crystal's structure or ground state is in some doubt; see the notes after the results.", "values": {"filled_shells": {"Rb 4p": {"electrons_per_atom": 6.0, "centre_eV": -9.99, "lower_mark_eV": -10.1, "upper_mark_eV": -9.9}, "Co 3d": {"electrons_per_atom": 7.3, "centre_eV": -3.82, "lower_mark_eV": -5.5, "upper_mark_eV": -1.4}, "Pd 4d": {"electrons_per_atom": 8.7, "centre_eV": -3.32, "lower_mark_eV": -5.1, "upper_mark_eV": -1.3}, "Br 4p": {"electrons_per_atom": 5.4, "centre_eV": -2.33, "lower_mark_eV": -4.7, "upper_mark_eV": -0.7}}, "shares_within_0.3_eV_of_the_valence_band_top_percent": {"Br 4p": 65, "Pd 4d": 22, "Co 3d": 10, "the rest": 3}, "shares_within_0.3_eV_of_the_conduction_band_bottom_percent": {"Br 4p": 56, "Pd 4d": 33, "Co 3d": 6, "the rest": 4}, "shares_of_the_highest_filled_state_percent": {"Br 4p": 69, "Pd 4d": 19, "Co 3d": 10, "the rest": 2}, "shares_of_the_lowest_empty_state_percent": {"Br 4p": 55, "Pd 4d": 33, "Co 3d": 7, "the rest": 5}, "other_spins_edge_below_the_valence_band_top_eV": 0.37, "other_spins_edge_above_the_conduction_band_bottom_eV": 0.23, "top_and_bottom_have_opposite_spins": false}, "structure": {"cell": {"a": 6.423, "b": 6.448, "c": 10.018, "alpha": 72.07, "beta": 74.22, "gamma": 61.82}, "sites": [["Rb", "1a", 0, 0, 0], ["Co", "2i", 0.2465, 0.2301, 0.2712], ["Pd", "1h", 0.5, 0.5, 0.5], ["Br", "2i", 0.1345, 0.786, 0.6655], ["Br", "2i", 0.2215, 0.5721, 0.3418], ["Br", "2i", 0.3285, 0.3202, 0.0226], ["Br", "2i", 0.42, 0.1503, 0.6535]], "relaxed_in": "r²SCAN+U+rVV10 (U = 2.3 eV on Co)", "starting_structure": "a calculated one from the Alexandria database"}, "ground_state": {"method": "r²SCAN+U+rVV10", "program": "our DFT code", "energy_above_hull_meV_per_atom": 92, "magnetic_order": "ferrimagnetic"}, "notes_on_the_results": {"notes": ["The highest energy at which Rb 4p holds most of the states is −9.89 eV, and the next band begins 4.15 eV above that.", "The remaining notes are on the crystal's structure and ground state.", "The crystal's relaxation began in space group R-3 with 12 atoms in the primitive cell, and didn't keep that symmetry.", "The electrons with a U may settle in several states, and this is the lowest that a search found in this cell.", "The crystal has moments on Pd, which has no U, and in our tests on such compounds so narrow a gap in r²SCAN+U+rVV10 was typically a seventh of HSE06's."]}, "run_times": {"this_property": ["Our DFT code, r²SCAN+U+rVV10 single point with density of states (24 atoms, 45 k-points, 324-point k-mesh for the density of states, spin-polarised): 7.0 min on 16 vCPUs (Intel Xeon)."]}}